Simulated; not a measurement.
{"material": "P6₃/mmc Hf₃Al₃C₅(0001) on P4/mbm Nb₃B₂(110)", "family": "joints between two conductors", "design": {"substrate": "Nb3B2", "film": "Hf3Al3C5", "fit": 1}, "method": "One abrupt interface between two stoichiometric slabs in vacuum, at 0 K, with the film strained to the substrate. Indices are on the axes of each space group's standard setting. Each crystal was relaxed beforehand in r²SCAN+rVV10 in VASP. The learned potential PET-MAD ranked its faces and endings, and with D3 chose the arrangement, and but for magnetic metals and some other magnets set the film's thinning and inner displacements and each slab's far face, which DFT holds as they are. r²SCAN+rVV10 in our DFT code (PAW, 480 eV, dipole correction) relaxed up to 6 Å on each side of the interface, and the same atoms of each slab alone, for up to three pairs of endings. The values are those of the pair with the highest work of separation less the cost of its two cuts, which is the potential's less what the bare slabs gain in DFT.", "check_against_measurements": {"summary": "The works were compared with published values for 30 pairs. The 6 pairs of solid elements, whose values rest on estimated surface energies, were 0.27 J/m² off (root mean square), but the 24 of a metal on a carbide, nitride or boride, mostly measured as liquid drops and then raised by 28% (the median by which the solid metals' calculated surface energies exceed their liquids' measured surface tensions), were 1.3 J/m² too high on average, and their differences hardly beat predicting none (1.15 against 1.26 J/m²). The work functions of 41 faces, nearly all of elements, were 0.31 eV off, and 0.11 eV too low on average. Works between other compounds, and the distance, are unchecked. About a fifth of the library was added after this comparison: most of its magnets, ordered alloys and semimetals, every crystal of over 24 atoms, and those with Pr, Nd or a noble gas.", "properties": {"work of separation": {"bar": "missed, with an error in a change of 1.18 J/m², against a bar of 0.45 and 1.44 for predicting no change", "least_change_taken_as_resolved": "1.45 J/m²"}, "contact potential": {"bar": "missed, with an error in a change of 0.41 eV, against a bar of 0.30 and 0.82 for predicting no change", "least_change_taken_as_resolved": "0.45 eV"}}}, "warnings": ["Nothing tests how far the two crystals would react in time, or whether this interface could be grown. Other faces, endings or oxygen contents can give very different values."], "caution": "Some of these results are doubtful; see the notes after them.", "substrate": {"formula": "Nb3B2", "space_group": "P4/mbm", "lattice_lengths_A": [6.195, 6.195, 3.289], "face": "(110)", "cells_in_the_ending": 1, "outer_planes_before_relaxing": "Nb, Nb₂ at 0.6 Å, Nb at 1.3 Å, B at 1.9 Å", "on_the_relaxed_bare_face": "each element's outermost atom lies at a depth of 0.0 Å for Nb and 1.7 Å for B", "bare_work_function_eV": 4.8}, "film": {"formula": "Hf3Al3C5", "space_group": "P6_3/mmc", "lattice_lengths_A": [3.312, 3.312, 27.327], "face": "(0001)", "cells_in_the_ending": 1, "outer_planes_before_relaxing": "Al, C at 0.7 Å, Hf at 2.2 Å", "on_the_relaxed_bare_face": "each element's outermost atom lies at a depth of 0.0 Å for Al, 0.6 Å for C and 2.2 Å for Hf", "note": "The lattice lengths are the unstrained crystal's, and the bare levels the strained film's.", "bare_work_function_eV": 3.04}, "fit": "6 cells of Hf₃Al₃C₅(0001) on 2 of Nb₃B₂(110), with [11-20] along [001], in 57.6 Å² and 126 atoms; the film is strained by +1.8% and −0.7% in the plane and −0.2% along its normal", "values": {"work_of_separation_J_per_m2": 3.65, "shortest_distance_across_A": 2.65, "contact_potential_eV": -1.76}, "standard_errors": {}, "definitions": {"work_of_separation_J_per_m2": "The energy to part the interface into two relaxed slabs, with the film still strained.", "shortest_distance_across_A": "The shortest distance between an atom of the substrate and one of the film.", "contact_potential_eV": "The film's work function less the substrate's, on the bare faces that join."}, "search": ["the learned potential PET-MAD, with D3's dispersion, relaxed 64 placings of 6 pairs of endings, and has a work of separation of 3.84 J/m² for this one", "Nb₃B₂ ends, before relaxing and in one cell of its face, in Nb, Nb₂ at 0.6 Å, Nb at 1.3 Å, B at 1.9 Å", "Hf₃Al₃C₅ ends, before relaxing and in one cell of its face, in Al, C at 0.7 Å, Hf at 2.2 Å"], "other_endings": ["in the same DFT with Nb₃B₂ ending in B, Nb₂B₂ at 0.9 Å, B at 1.8 Å, Nb at 2.5 Å, which ranks 0.19 J/m² behind: contact potential −1.78 eV and work of separation 3.45 J/m², with a bare work function of 4.82 eV for Nb₃B₂ and Al–B nearest across (its joined cell's furthest atom, of B, moved 0.38 Å)", "in the same DFT with Hf₃Al₃C₅ ending in AlC, Al at 2.0 Å, C at 2.7 Å, which ranks 0.21 J/m² behind: contact potential −0.43 eV and work of separation 3.45 J/m², with a bare work function of 4.37 eV for Hf₃Al₃C₅ and C–Nb nearest across (its joined cell's furthest atom, of Al, moved 0.59 Å)"], "bonding": "shortest distance across 2.65 Å (Al–Nb, the film's atom first); contacts within 1.17 times their covalent radii and 0.7 Å of both atoms' shortest: Al–Nb 27.8 per nm² at 2.65–3.11 Å, C–Nb 3.5 per nm² at 2.68–2.69 Å", "structure": {"cell_A": [[3.289, 0.0, 0.0], [0.0, 17.522, 0.0], [0.0, 0.0, 40.32]], "symbols": "B Nb Nb B B B Nb Nb Nb Nb B Nb Nb B B B Nb Nb Nb Nb B Nb Nb B B B Nb Nb Nb Nb B Nb Nb B B B Nb Nb Nb Nb B Nb Nb B B B Nb Nb Nb Nb B Nb Nb B B B Nb Nb Nb Nb Al C Al C Hf C Hf C Hf C Al Al C Al C Hf C Hf C Hf C Al Al C Al C Hf C Hf C Hf C Al Al C Al C Hf C Hf C Hf C Al Al C Al C Hf C Hf C Hf C Al Al C Al C Hf C Hf C Hf C Al", "substrate_atoms": 60, "positions_from_the_learned_potential_A": [[0.0, 2.19, 7.2], [1.65, 3.7, 7.83], [1.65, 0.68, 7.83], [0.0, 5.7, 8.04], [0.0, 7.45, 8.05], [3.29, 2.19, 8.9], [1.65, 6.57, 9.43], [0.0, 0.02, 10.05], [0.0, 4.36, 10.05], [1.64, 2.19, 10.69], [3.29, 6.57, 11.35], [1.64, 8.14, 12.26], [1.64, 5.01, 12.26], [0.0, 1.27, 12.26], [0.0, 3.12, 12.26], [0.0, 6.57, 13.18], [1.64, 2.19, 13.82], [3.27, 4.38, 14.44], [3.26, 17.52, 14.44], [1.65, 6.57, 15.04], [3.2, 2.19, 15.7], [1.56, 3.76, 16.62], [1.54, 0.62, 16.62], [3.28, 5.65, 16.62], [0.03, 7.5, 16.62], [3.1, 2.19, 17.54], [1.66, 6.57, 18.08], [3.0, 17.47, 18.9], [3.09, 4.46, 18.9], [1.27, 2.18, 19.33], [0.0, 10.95, 7.2], [1.65, 12.46, 7.83], [1.65, 9.44, 7.83], [0.0, 14.46, 8.04], [0.0, 16.21, 8.05], [3.29, 10.95, 8.9], [1.65, 15.33, 9.43], [0.0, 8.78, 10.05], [0.0, 13.12, 10.05], [1.64, 10.95, 10.69], [3.29, 15.33, 11.35], [1.64, 16.9, 12.26], [1.64, 13.77, 12.26], [0.0, 10.03, 12.26], [0.0, 11.88, 12.26], [0.0, 15.33, 13.18], [1.64, 10.95, 13.82], [0.02, 13.14, 14.44], [0.03, 8.76, 14.44], [1.64, 15.33, 15.04], [0.09, 10.95, 15.7], [1.73, 12.52, 16.62], [1.75, 9.38, 16.62], [0.01, 14.41, 16.62], [3.25, 16.26, 16.62], [0.18, 10.95, 17.54], [1.63, 15.33, 18.08], [0.29, 8.71, 18.9], [0.2, 13.22, 18.9], [2.01, 10.94, 19.33], [0.81, 8.06, 33.12], [2.46, 7.06, 32.9], [2.46, 7.07, 30.94], [0.82, 8.04, 30.04], [0.82, 6.08, 28.66], [2.46, 7.06, 27.37], [0.8, 8.03, 26.03], [0.83, 6.09, 24.69], [2.48, 7.04, 23.39], [0.69, 8.01, 21.96], [0.91, 6.12, 21.01], [2.46, 5.14, 33.12], [0.81, 4.14, 32.9], [0.82, 4.15, 30.94], [2.46, 5.12, 30.04], [2.46, 3.16, 28.66], [0.82, 4.14, 27.37], [2.48, 5.12, 26.04], [2.53, 3.17, 24.67], [0.91, 4.2, 23.44], [2.58, 5.15, 21.94], [2.69, 3.21, 21.31], [0.81, 2.22, 33.12], [2.46, 1.22, 32.9], [2.46, 1.23, 30.94], [0.82, 2.2, 30.04], [0.82, 0.24, 28.66], [2.46, 1.22, 27.37], [0.85, 2.2, 26.03], [0.87, 0.24, 24.67], [2.54, 1.22, 23.44], [1.04, 2.17, 21.92], [1.0, 0.19, 21.22], [2.46, 16.82, 33.12], [0.81, 15.82, 32.9], [0.82, 15.83, 30.94], [2.46, 16.8, 30.04], [2.46, 14.84, 28.66], [0.82, 15.82, 27.37], [2.48, 16.79, 26.03], [2.45, 14.85, 24.69], [0.8, 15.8, 23.4], [2.59, 16.77, 21.96], [2.37, 14.88, 21.02], [0.81, 13.9, 33.12], [2.46, 12.9, 32.9], [2.46, 12.91, 30.94], [0.82, 13.88, 30.04], [0.82, 11.92, 28.66], [2.46, 12.9, 27.37], [0.8, 13.88, 26.04], [0.75, 11.94, 24.67], [2.37, 12.96, 23.44], [0.7, 13.91, 21.94], [0.59, 11.97, 21.31], [2.46, 10.98, 33.12], [0.81, 9.98, 32.9], [0.82, 9.99, 30.94], [2.46, 10.96, 30.04], [2.46, 9.0, 28.66], [0.82, 9.98, 27.37], [2.43, 10.96, 26.03], [2.41, 9.01, 24.67], [0.74, 9.98, 23.44], [2.25, 10.93, 21.92], [2.28, 8.95, 21.22]], "relaxed_positions_A": [[0.0, 2.19, 7.2], [1.65, 3.7, 7.83], [1.65, 0.68, 7.83], [0.0, 5.7, 8.04], [0.0, 7.45, 8.05], [3.29, 2.19, 8.9], [1.65, 6.57, 9.43], [0.0, 0.02, 10.05], [0.0, 4.36, 10.05], [1.64, 2.19, 10.69], [3.29, 6.57, 11.35], [1.64, 8.14, 12.26], [1.64, 5.01, 12.26], [0.0, 1.27, 12.26], [0.0, 3.12, 12.26], [0.0, 6.57, 13.18], [1.64, 2.19, 13.82], [3.27, 4.38, 14.45], [3.26, 17.52, 14.45], [1.65, 6.57, 15.04], [3.2, 2.18, 15.72], [1.55, 3.75, 16.64], [1.53, 0.61, 16.65], [3.27, 5.63, 16.63], [0.04, 7.51, 16.64], [3.1, 2.19, 17.57], [1.65, 6.55, 18.06], [3.0, 17.43, 18.93], [3.09, 4.43, 18.9], [1.3, 2.18, 19.33], [0.0, 10.95, 7.2], [1.65, 12.46, 7.83], [1.65, 9.44, 7.83], [0.0, 14.46, 8.04], [0.0, 16.21, 8.05], [3.29, 10.95, 8.9], [1.65, 15.33, 9.43], [0.0, 8.78, 10.05], [0.0, 13.12, 10.05], [1.64, 10.95, 10.69], [3.29, 15.33, 11.35], [1.64, 16.9, 12.26], [1.64, 13.77, 12.26], [0.0, 10.03, 12.26], [0.0, 11.88, 12.26], [0.0, 15.33, 13.18], [1.64, 10.95, 13.82], [0.02, 13.14, 14.45], [0.03, 8.76, 14.45], [1.64, 15.33, 15.04], [0.09, 10.94, 15.72], [1.74, 12.51, 16.64], [1.76, 9.37, 16.65], [0.02, 14.39, 16.63], [3.25, 16.27, 16.64], [0.18, 10.95, 17.57], [1.64, 15.31, 18.06], [0.29, 8.67, 18.93], [0.2, 13.19, 18.91], [1.99, 10.94, 19.33], [0.82, 8.1, 33.19], [2.46, 7.1, 32.98], [2.46, 7.11, 31.02], [0.82, 8.08, 30.11], [0.82, 6.12, 28.73], [2.46, 7.1, 27.44], [0.81, 8.06, 26.1], [0.83, 6.12, 24.74], [2.49, 7.07, 23.46], [0.69, 8.04, 21.99], [0.91, 6.13, 21.06], [2.46, 5.18, 33.19], [0.82, 4.18, 32.98], [0.82, 4.19, 31.02], [2.46, 5.16, 30.11], [2.46, 3.2, 28.73], [0.82, 4.18, 27.44], [2.48, 5.15, 26.11], [2.53, 3.21, 24.74], [0.91, 4.22, 23.51], [2.57, 5.16, 22.01], [2.68, 3.22, 21.34], [0.82, 2.26, 33.19], [2.46, 1.26, 32.98], [2.46, 1.27, 31.02], [0.82, 2.24, 30.11], [0.82, 0.28, 28.73], [2.46, 1.26, 27.44], [0.85, 2.23, 26.12], [0.87, 0.28, 24.74], [2.54, 1.26, 23.53], [1.02, 2.21, 22.0], [1.01, 0.25, 21.27], [2.46, 16.86, 33.19], [0.82, 15.86, 32.98], [0.82, 15.87, 31.02], [2.46, 16.84, 30.11], [2.46, 14.88, 28.73], [0.82, 15.86, 27.44], [2.47, 16.82, 26.1], [2.45, 14.88, 24.74], [0.8, 15.84, 23.46], [2.59, 16.81, 21.99], [2.37, 14.89, 21.06], [0.82, 13.94, 33.19], [2.46, 12.94, 32.98], [2.46, 12.95, 31.02], [0.82, 13.92, 30.11], [0.82, 11.96, 28.73], [2.46, 12.94, 27.44], [0.8, 13.91, 26.11], [0.76, 11.97, 24.74], [2.37, 12.98, 23.51], [0.71, 13.92, 22.01], [0.61, 11.98, 21.34], [2.46, 11.02, 33.19], [0.82, 10.02, 32.98], [0.82, 10.03, 31.02], [2.46, 11.0, 30.11], [2.46, 9.04, 28.73], [0.82, 10.02, 27.44], [2.43, 10.99, 26.12], [2.42, 9.04, 24.74], [0.74, 10.02, 23.53], [2.26, 10.97, 22.0], [2.28, 9.01, 21.27]], "largest_force_eV_per_A": 0.04}, "notes_on_the_results": {"warnings": ["Hf₃Al₃C₅ has few states at its Fermi level, which its faces, strain or doping can therefore move, and it's calculated without spin–orbit coupling."]}, "run_times": ["structure search with the learned potential PET-MAD and D3 (126 atoms): 276 s on 16 vCPUs (AMD EPYC).", "r²SCAN+rVV10 relaxation of a slab in our DFT code, 7 runs (60 to 126 atoms): 76 to 1,930 s each on 16 vCPUs (AMD EPYC, Intel Xeon).", "r²SCAN+rVV10 single point of a slab in our DFT code, 3 runs (126 atoms): 300 to 424 s each on 60 vCPUs (AMD EPYC, Intel Xeon).", "r²SCAN+rVV10 single point of a slab in our DFT code, 4 runs (60 to 66 atoms): 186 to 246 s each on 16 vCPUs (Intel Xeon)."]}